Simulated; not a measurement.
{"formula": "BaScO3", "space_group": "Pm-3m", "property": "Bader charges", "method": {"name": "r²SCAN, with Bader's analysis of the density", "program": "our DFT code", "known_error": "In our tests on over 100 crystals, our DFT code's and VASP's mean charges of an element differed by 0.01 e in the median, and by about 0.3 e at most, in perchlorates, where our DFT code's match a calculation with all the electrons."}, "notes": ["A Bader charge is not an oxidation state: in a salt it's usually smaller, and in an alloy it also counts how the atoms share the space.", "Our own script averages the atoms' charges, and gives any maximum of the density on a bond between two like atoms of a non-metal or metalloid to those atoms.", "Electrons between the atoms, as in an electride, count as an atom's unless the density has a maximum there.", "The remaining notes are on the crystal's structure and ground state.", "Without a U, r²SCAN can turn an insulating oxide or halide with moments into a metal.", "r²SCAN can give a metal moments that are too large, or that the real one lacks, and can choose the wrong order."], "structure": {"cell": {"a": 4.177}, "sites": [["Ba", "1a", 0, 0, 0], ["Sc", "1b", 0.5, 0.5, 0.5], ["O", "3c", 0, 0.5, 0.5]], "relaxed_in": "r²SCAN", "starting_structure": "a calculated one from the Materials Project"}, "values": {"mean_charges_e": {"Ba": 1.59, "Sc": 2.08, "O": -1.22}, "mean_basin_volumes_Å3": {"Ba": 22.6, "Sc": 8.1, "O": 14.1}}, "ground_state": {"method": "r²SCAN", "program": "our DFT code", "energy_above_hull_meV_per_atom": 101, "magnetic_order": "ferromagnetic"}, "run_times": {"this_property": ["Our DFT code, r²SCAN single point with Bader charges (5 atoms, 12×12×12 k-mesh, spin-polarised): 16 s on 4 vCPUs (AMD EPYC)."]}}